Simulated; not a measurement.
{"formula": "C9H11ClCu2O10", "space_group": "Cmcm", "property": "Bader charges", "method": {"name": "r²SCAN+rVV10, with Bader's analysis of the density", "program": "our DFT code", "known_error": "In our tests on over 100 crystals, our DFT code's and VASP's mean charges of an element differed by 0.01 e in the median, and by about 0.3 e at most, in perchlorates, where our DFT code's match a calculation with all the electrons."}, "notes": ["Sites are numbered by element in the order of the structure's list, and are given only where an element's atoms differ by 0.05 e or more.", "A Bader charge is not an oxidation state: in a salt it's usually smaller, and in an alloy it also counts how the atoms share the space.", "Our own script averages the atoms' charges, and gives any maximum of the density on a bond between two like atoms of a non-metal or metalloid to those atoms.", "The remaining notes are on the crystal's structure and ground state.", "r²SCAN binds monovalent Cu in oxides too weakly against divalent Cu and the metal, by about 0.1 eV for each Cu atom in our test against measurement. So it makes Cu₂O unstable against CuO and Cu, though the real one is stable. r²SCAN binds monovalent Cu in halides too weakly against divalent Cu and the metal, by 0.3 to 0.5 eV for each Cu atom in our tests against measurement. So it makes the real CuCl, CuBr and CuI unstable, and halides with less Cu too stable.", "Without a U, the gap in r²SCAN+rVV10 of a compound with moments on an open d shell can be several times too narrow.", "r²SCAN+rVV10 can choose the wrong magnetic order, or give one to a crystal that really has none."], "caution": "The crystal's structure or ground state is in some doubt; see the notes after the results.", "values": {"mean_charges_e": {"Cu": 1.28, "H": 0.48, "C": 0.55, "O": -1.21, "Cl": -0.74}, "charges_of_unlike_sites_e": {"H1": 0.13, "H2": 0.11, "H3": 0.61, "H4": 0.63, "C1": 1.75, "C2": 0.0, "C3": -0.01, "C4": -0.02, "C5": -0.01, "C6": 1.65, "O1": -1.24, "O2": -1.22, "O3": -1.24, "O4": -1.18}, "mean_basin_volumes_Å3": {"Cu": 10.3, "H": 3.1, "C": 9.0, "O": 16.4, "Cl": 28.4}}, "structure": {"cell": {"a": 14.148, "b": 14.689, "c": 7.181}, "sites": [["Cu", "8g", 0.1532, 0.1103, 0.25], ["H", "4c", 0, 0.6213, 0.25], ["H", "8g", 0.1507, 0.367, 0.25], ["H", "16h", 0.0959, 0.0957, 0.578], ["H", "16h", 0.2021, 0.0743, 0.5836], ["C", "4c", 0, 0.2562, 0.25], ["C", "4c", 0, 0.3582, 0.25], ["C", "4c", 0, 0.5476, 0.25], ["C", "8g", 0.0853, 0.4054, 0.25], ["C", "8g", 0.0853, 0.5003, 0.25], ["C", "8g", 0.1741, 0.5542, 0.25], ["O", "8g", 0.08, 0.2191, 0.25], ["O", "8g", 0.1741, 0.6377, 0.25], ["O", "8g", 0.2544, 0.5083, 0.25], ["O", "16h", 0.1561, 0.1144, 0.5229], ["Cl", "4c", 0, -0.0168, 0.25]], "relaxed_in": "r²SCAN+rVV10", "starting_structure": "a measured one from the Crystallography Open Database"}, "ground_state": {"method": "r²SCAN+rVV10", "program": "our DFT code", "energy_above_hull_meV_per_atom": 138, "magnetic_order": "antiferromagnetic"}, "notes_on_the_results": {"notes": ["The basins leave out 12% of the cell, where the density is under 0.001 electrons per bohr³.", "The remaining notes are on the crystal's structure and ground state.", "The crystal's relaxation moved far from the starting structure."]}, "run_times": {"this_property": ["Our DFT code, r²SCAN+rVV10 single point with Bader charges (66 atoms, 54 k-points, spin-polarised): 2.2 min on 16 vCPUs (AMD EPYC)."]}}